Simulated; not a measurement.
{"formula": "Nb3WMo8", "space_group": "Immm", "property": "orbital make-up of the electronic states", "method": {"name": "r²SCAN, with Löwdin's projections of the states", "program": "our DFT code", "known_error": "In our tests on 61 crystals, our DFT code and VASP agreed within 0.05 eV on a centre and 1 point on a share nine times in ten, but another choice of orbitals often changes a share by 10 to 60% of itself, and typically moves a centre by 0.1 eV, or by 0.3 for an early metal's d and 0.7 for a metal's p."}, "notes": ["Our DFT code projects the states on free atoms' orbitals, made orthogonal by Löwdin's method, and our own script averages over energy, so counts and shares are approximate.", "A shell's centre is the mean energy of the middle 80% of its filled states, over all its element's atoms, and its marks are the means around their 10% and 90% points. Its count includes its share of the bonds, so a formally empty shell has one too.", "Energies are from the Fermi level, and states are counted down to −17 eV. A shell may have gaps between its marks, so its centre is a mean and needn't be a level. Weight in a distant band can pull a mark far out, and the centre too.", "Densities of states are of both spins, and are converged to about 5%, except beside narrow peaks and in dips. Those at the Fermi level are averaged over about 0.1 eV, so beside a steep edge they take in its tail.", "The rest of the states lies in shells that aren't named, such as most elements' outer s, or in no orbital, as between the atoms. Most metals' empty p shells aren't projected on, so their neighbours' counts and shares take in part of that weight.", "These states are calculated without spin–orbit coupling, which would split W 5d."], "structure": {"cell": {"a": 4.501, "b": 9.017, "c": 9.57}, "sites": [["Nb", "2a", 0, 0, 0], ["Nb", "4h", 0, 0.2491, 0.5], ["W", "2d", 0.5, 0, 0.5], ["Mo", "4i", 0, 0, 0.332], ["Mo", "4j", 0.5, 0, 0.1708], ["Mo", "8l", 0, 0.252, 0.1694]], "relaxed_in": "r²SCAN", "starting_structure": "a calculated one from the Alexandria database"}, "values": {"filled_shells": {"Nb 4d": {"electrons_per_atom": 4.1, "centre_eV": -2.49, "lower_mark_eV": -4.4, "upper_mark_eV": -0.8}, "W 5d": {"electrons_per_atom": 4.8, "centre_eV": -2.78, "lower_mark_eV": -4.5, "upper_mark_eV": -1.0}, "Mo 4d": {"electrons_per_atom": 5.2, "centre_eV": -2.6, "lower_mark_eV": -4.4, "upper_mark_eV": -1.0}}, "states_at_the_fermi_level_per_eV_per_atom": 0.5, "mean_states_per_eV_per_atom_in_ranges_from_the_fermi_level": {"−1.5 to 0 eV": 0.93, "−0.3 to 0 eV": 0.46, "0 to 0.3 eV": 0.49, "0 to 1.5 eV": 0.71}, "shares_at_the_fermi_level_percent": {"Mo 4d": 53, "Nb 4d": 23, "W 5d": 7, "the rest": 17}, "states_at_the_fermi_level_per_eV_per_atom_of_its_element": {"Nb 4d": 0.46, "W 5d": 0.43, "Mo 4d": 0.4}}, "ground_state": {"method": "r²SCAN", "program": "our DFT code", "energy_above_hull_meV_per_atom": 0, "magnetic_order": "none"}, "notes_on_the_results": {"notes": ["Within 1.5 eV of the Fermi level the density of states, per eV and atom and averaged over about 0.1 eV, is highest (1.71) at −1.40 eV. Within 1.5 eV of the Fermi level it is lowest (0.42) at −0.30 eV."]}, "run_times": {"this_property": ["Our DFT code, r²SCAN single point with density of states (12 atoms, 9×9×9 k-mesh, 16×16×16 k-mesh for the density of states): 77 s on 16 vCPUs (AMD EPYC)."]}}